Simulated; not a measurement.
{"formula": "C11H10CdN2O5", "space_group": "P-1", "property": "relaxed structure and formation energy", "method": {"name": "r²SCAN+rVV10", "program": "dft", "known_error": "On molecular and organic crystals with hydrogen in our tests, none with a Hubbard U, it put 14 formation energies 0.1 eV per atom below their measured enthalpies, and made volumes 5% too small, on average. Its competing phases and elements may have used one too. Put on one zero, their energies agreed within 0.13 meV per atom in nine of ten, but about one magnetic run in fifty ended in another state."}, "notes": ["The hull is built from a list of measured and predicted phases of these elements, in the same method. Most of those were relaxed by a learned potential and then loosely by DFT, which in a few left the potential's cell as it was.", "The formation energy leaves out zero-point energy, which matters with so much hydrogen, and in our tests those of compounds rich in N–H bonds lay 0.06 to 0.19 eV per atom below their measured enthalpies.", "An organic compound can lie far above the hull and still keep, since its bonds change only over high barriers.", "The groups are judged by their atoms' distances, and leave out bonds to metals.", "A label such as N1 counts that element's sites, in the structure's order.", "The formation energy is relative to N₂ molecules, H₂ molecules, hcp Cd, graphite and O₂ molecules.", "Our list of phases has no other structure of this formula, so none was compared.", "The gap in r²SCAN+rVV10 is typically 20 to 30% too narrow, by our tests."], "values": {"formation_energy_eV_per_atom": -0.44, "energy_above_hull_meV_per_atom": 155, "cohesive_energy_eV_per_atom": 5.04, "band_gap_eV": 3.32, "gap_is_direct": true, "least_direct_gap_eV": 3.32, "density_g_per_cm3": 2.14, "volume_Å3_per_atom": 9.69, "magnetic_order": "none", "covalent_groups_of_non_metals_per_formula_unit": {"C3H4N2": 1, "C8H4O4": 1, "H2O": 1}, "dimensions_of_bonding": 1, "is_polar": false, "nearest_neighbours_Å": {"H–O": 0.98, "N–H": 1.03, "H–C": 1.07, "C–O": 1.26, "N–C": 1.32, "C–C": 1.37, "N–Cd": 2.22}, "neighbours": {"N1": "1 H at 1.03 Å and 2 C at 1.34 and 1.37 Å (C–N–C 108°)", "N2": "2 C at 1.32 and 1.37 Å (107° apart) and 1 Cd at 2.22 Å", "H1, H2, H3, H4, H5, H6 and H10": "1 C at 1.07 to 1.08 Å", "H7": "1 N at 1.03 Å, facing 1 O at 1.79 Å (N–H···O 171°)", "H8 and H9": "1 O at 0.98 Å, facing 1 O at 1.75 to 1.85 Å (O–H···O 151 to 163°)", "Cd": "1 N at 2.22 Å and 6 O at 2.26 to 2.67 Å", "C1": "1 H at 1.07 Å and 2 N at 1.32 and 1.34 Å (N–C–N 111°)", "C2 and C3": "1 H at 1.08 Å, 1 C at 1.37 Å and 1 N at 1.37 Å (C–C–N 106 to 109°)", "C4, C5, C6 and C9": "1 H at 1.08 Å and 2 C at 1.39 to 1.40 Å (C–C–C 120 to 121°)", "C7 and C8": "3 C at 1.39 to 1.49 Å", "C10 and C11": "2 O at 1.26 to 1.28 Å (121 to 122° apart) and 1 C at 1.49 Å", "O1": "2 H at 0.98 Å (101° apart) and 1 Cd at 2.37 Å", "O2": "1 C at 1.26 Å and 1 Cd at 2.67 Å (C–O–Cd 83°)", "O3 and O4": "1 C at 1.26 to 1.28 Å and 1 Cd at 2.26 to 2.32 Å (C–O–Cd 98 to 102°)", "O5": "1 C at 1.27 Å and 2 Cd at 2.41 and 2.57 Å"}, "shortest_distances_of_other_pairs_Å": {"Cd–C": 2.8, "Cd–Cd": 3.92}, "lowest_mixture_of_other_formulas": [{"formula": "C", "share_of_atoms": 0.345}, {"formula": "(NH4)2CO3·H2O", "space_group": "Pnma", "share_of_atoms": 0.293, "formation_energy_eV_per_atom": -0.855, "structure_is_from": "OQMD"}, {"formula": "NH4CH2O2N", "space_group": "Ibam", "share_of_atoms": 0.19, "formation_energy_eV_per_atom": -0.731, "structure_is_from": "the Materials Project"}, {"formula": "Cd(OH)2", "space_group": "Cm", "share_of_atoms": 0.172, "formation_energy_eV_per_atom": -1.19, "structure_is_from": "the Materials Project"}], "energy_above_that_mixture_meV_per_atom": 155}, "structure": {"cell": {"a": 8.026, "b": 8.144, "c": 10.204, "alpha": 65.09, "beta": 68.54, "gamma": 78.32}, "sites": [["N", "2i", 0.1017, 0.0602, 0.1484], ["N", "2i", 0.1555, 0.0479, 0.6873], ["H", "2i", 0.0402, 0.1055, 0.8879], ["H", "2i", 0.0285, 0.4872, 0.1871], ["H", "2i", 0.1581, 0.1908, 0.2705], ["H", "2i", 0.1692, 0.9384, 0.5253], ["H", "2i", 0.1714, 0.5513, 0.909], ["H", "2i", 0.1663, 0.5837, 0.3192], ["H", "2i", 0.2106, 0.0933, 0.0507], ["H", "2i", 0.2865, 0.5549, 0.4932], ["H", "2i", 0.2965, 0.5005, 0.6516], ["H", "2i", 0.4267, 0.166, 0.1023], ["Cd", "2i", 0.412, 0.1809, 0.5934], ["C", "2i", 0.0341, 0.0384, 0.819], ["C", "2i", 0.0657, 0.1156, 0.2662], ["C", "2i", 0.095, 0.9515, 0.6325], ["C", "2i", 0.1509, 0.5585, 0.1232], ["C", "2i", 0.2288, 0.5963, 0.9684], ["C", "2i", 0.2287, 0.6131, 0.1985], ["C", "2i", 0.3812, 0.6971, 0.8867], ["C", "2i", 0.3845, 0.7088, 0.1187], ["C", "2i", 0.4572, 0.7535, 0.9623], ["C", "2i", 0.4618, 0.7469, 0.7194], ["C", "2i", 0.4713, 0.7643, 0.1995], ["O", "2i", 0.2514, 0.4585, 0.595], ["O", "2i", 0.3753, 0.1742, 0.8666], ["O", "2i", 0.3843, 0.7465, 0.3369], ["O", "2i", 0.4314, 0.6543, 0.6583], ["O", "2i", 0.4407, 0.1182, 0.3589]], "relaxed_in": "r²SCAN+rVV10", "before_relaxation": {"source": "a measured one from the Crystallography Open Database", "space_group": "P-1", "cell": {"a": 8.262, "b": 8.314, "c": 10.235, "alpha": 67.02, "beta": 68.18, "gamma": 81.05}, "sites": [["N", "2i", 0.0999, 0.0524, 0.1516], ["N", "2i", 0.1578, 0.0493, 0.6886], ["H", "2i", 0.0408, 0.099, 0.8765], ["H", "2i", 0.0572, 0.4952, 0.1716], ["H", "2i", 0.1338, 0.1779, 0.2762], ["H", "2i", 0.1559, 0.9312, 0.5468], ["H", "2i", 0.1847, 0.5628, 0.9132], ["H", "2i", 0.1855, 0.5816, 0.2994], ["H", "2i", 0.187, 0.087, 0.07], ["H", "2i", 0.289, 0.524, 0.506], ["H", "2i", 0.291, 0.483, 0.651], ["H", "2i", 0.4425, 0.1757, 0.093], ["Cd", "2i", 0.4133, 0.177, 0.5971], ["C", "2i", 0.0348, 0.043, 0.8156], ["C", "2i", 0.0632, 0.1097, 0.2663], ["C", "2i", 0.0968, 0.9519, 0.6359], ["C", "2i", 0.1594, 0.5594, 0.1186], ["C", "2i", 0.234, 0.6021, 0.9634], ["C", "2i", 0.2358, 0.6115, 0.1953], ["C", "2i", 0.3826, 0.7038, 0.8835], ["C", "2i", 0.3879, 0.7086, 0.1163], ["C", "2i", 0.458, 0.7561, 0.9606], ["C", "2i", 0.4607, 0.7571, 0.716], ["C", "2i", 0.4749, 0.7616, 0.1984], ["O", "2i", 0.2611, 0.4467, 0.5971], ["O", "2i", 0.3768, 0.1718, 0.8685], ["O", "2i", 0.3918, 0.7383, 0.3372], ["O", "2i", 0.4328, 0.6666, 0.6525], ["O", "2i", 0.4468, 0.107, 0.3593]]}}, "measured": ["Measured at an unlisted temperature: a = 8.262 Å, b = 8.314 Å, c = 10.235 Å, α = 67.02°, β = 68.18° and γ = 81.05° (Zeng and Xu, Acta Crystallographica E, 2010; COD 2226594). The relaxed volume is 6.5% smaller. In the measured cell, the relaxed fractional coordinates put every atom but H within 0.12 Å of its measured place, and every H within 0.24 Å. A measured place of H is often rough, above all where it was found with X-rays, which hardly see H and put it too near the atom that it is bonded to."], "notes_on_the_results": {"notes": ["DFT reaches this structure both by itself and after a learned potential has taken the relaxation's first steps. No distortion of lower symmetry was looked for, except any that an order of spins or orbitals brings, so the crystal may be unstable against one.", "Its volume ends 6% smaller than in the measured structure from which it began. The calculation leaves out thermal and zero-point expansion.", "Through its 1 N and 6 O, Cd shares an edge with 1 Cd. That count leaves out C.", "The strongest bonds, judged by their lengths, form chains, and the shortest contact between those is H–O at 1.75 Å. Between atoms other than H it is O–O at 2.71 Å.", "No moments survive from a start with parallel spins.", "The band gap is direct, at the zone-boundary point k = (0.5, 0.5, 0.5). Here k is in the reciprocal axes of the conventional cell."]}, "run_times": {"relaxation_and_ground_state": ["The learned potential PET-MAD, first guess at the structure, which DFT may not use (58 atoms): 44 s on 4 vCPUs (AMD EPYC).", "r²SCAN+rVV10 single point, 2 runs (58 atoms, 18 k-points, spin-polarised): 16 to 18 s each on 16 vCPUs (AMD EPYC).", "r²SCAN+rVV10 relaxation, 5 runs (58 atoms): from 15 s (18 k-points, 2 steps) to 37 s (18 k-points, 12 steps) on 16 vCPUs (AMD EPYC), summing to 2.2 min.", "r²SCAN+rVV10 single point with band energies, 2 runs (58 atoms, 18 k-points): 23 s (bands at 53 k-points) and 30 s (bands at 96 k-points) on 16 vCPUs (AMD EPYC).", "Together these used 61 vCPU-minutes."]}}